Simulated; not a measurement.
{"formula": "Mg2SbN3", "space_group": "Cmc2_1", "property": "point defect", "of": {"defect": "Mg vacancy"}, "method": {"name": "r²SCAN supercell at one k-point, searched from several starting structures in PBEsol, corrected for its size, and set against HSE06's band edges", "program": "VASP 6.6.1, with our DFT code for the band edges and the permittivity, and pydefect 0.10.1 for the correction", "known_error": "This sort of defect wasn't checked systematically, but donors' levels deeper than 0.1 eV were 0.4 eV from measured ones on average, and anion vacancies' 0.6 eV; formation energies were 0.5 eV off for Schottky and Frenkel pairs, nearly all in halides, and a like calculation of neutral oxygen vacancies was 0.8 eV off."}, "notes": ["Charges from +4 to −2 were calculated, in a supercell of 72 atoms whose images lie 10.3 Å apart. There, at one mean-value k-point, away from Γ, VASP relaxed 51 defect structures with PBEsol, and then, with r²SCAN, the best at each charge that the defect held. A relaxation stops, often at its first step in the second functional, once it is predicted to gain under 4 meV more in the first or 8 meV in the second, and that gain is counted. One that runs out of steps may have up to 50 meV left. The size correction (after Kumagai and Oba) uses a static permittivity of 8.1 to 10.4 by axis.", "The remaining notes are on the crystal's structure and ground state.", "The gap in r²SCAN is typically 20 to 30% too narrow, by our tests."], "caution": "Some of these results are doubtful; see the notes after them.", "structure": {"cell": {"a": 10.257, "b": 5.897, "c": 5.357}, "sites": [["Mg", "8b", 0.1703, 0.1622, 0], ["Sb", "4a", 0, 0.3244, 0.4942], ["N", "4a", 0, 0.347, 0.8752], ["N", "8b", 0.1606, 0.1745, 0.3893]], "relaxed_in": "r²SCAN", "starting_structure": "a calculated one from the Materials Project"}, "values": {"host_band_gap_eV": 2.7, "stable_charges": [2, 0, -2], "further_charges_may_be_stable": true, "transition_levels": [{"charges": "+2/0", "above_valence_band_eV": 0.78, "below_conduction_band_eV": 1.92}, {"charges": "0/-2", "above_valence_band_eV": 2.46, "below_conduction_band_eV": 0.24}], "formation_energy_with_fermi_level_at_valence_band_top_eV": {"+4": 2.54, "+3": 2.36, "+2": 2.33, "+1": 3.46, "0": 3.89, "-2": 8.81}, "formation_energy_with_fermi_level_in_mid_gap_eV": 3.89, "growth_for_these_energies": {"chemical_potentials_from_elements_at_0_K_eV": {"Mg": -1.49}, "in_equilibrium_with": ["elemental Sb", "solid Mg₃N₂ from the Materials Project"]}, "capture_of_a_carrier": {"charge_before": 2, "captures": "electron", "zero_phonon_line_eV": 1.57, "relaxation_energy_eV": 1.15, "mean_phonon_energy_meV": 36, "huang_rhys_factor": 32.0, "classical_barrier_to_nonradiative_capture_eV": 0.04, "emission_peak_if_radiative_eV": null, "emission_width_at_300_K_eV": null}}, "ground_state": {"method": "r²SCAN", "program": "our DFT code", "energy_above_hull_meV_per_atom": 0, "magnetic_order": "none"}, "notes_on_the_results": {"notes": ["Aligned by the mean electrostatic potential, HSE06's valence-band top lies 0.56 eV below r²SCAN's, and its conduction-band bottom 0.16 eV above r²SCAN's, whose gap is 1.99 eV with the supercell's settings. These values leave out spin–orbit coupling, which hardly changes the ground state's gap. Unless it is said below, a deep level stays put while those edges move, so its depth changes by that edge's shift.", "The level (+2/0) takes more than one electron at once (negative U), and there the charge +1 lies 0.36 eV higher. The level (0/−2) takes more than one electron at once (negative U), and there the charge −1 lies 0.53 eV higher with its hole self-trapped (and its self-interaction taken out).", "At a charge of −2, its 4 nearest N (at first 2.07 to 2.16 Å away) move by 0.2 to 0.4 Å outwards. At a charge of 0, one N atom nearby moves 1.5 Å, and then has 1 N at 1.12 Å, while one other N atom moves 1.2 Å. At a charge of +2, one N atom nearby moves 3.1 Å, into the empty site, and then has 2 N at 1.33 Å.", "At a charge of +4 it or the atoms near it can rearrange, but the best such structure that was found misses being stable by 0.21 eV where it comes nearest: one N atom nearby moves 2.8 Å, into the empty site, and then has 2 N at 1.18 Å.", "By these energies the crystal can't form from N₂ at 1000 K and 1 bar (−1.03 eV for N), so the growth that needs the least of that gas is taken, whether or not it is the best.", "At a charge of +2 the defect can capture an electron from the conduction-band bottom, which frees 1.57 eV. The atoms then move, by 6.6 amu^½ Å in mass-weighted distance, and give 1.15 eV to phonons, so the emission peaks at 0.41 eV. Of that relaxation, 0.17 eV is the correction for the cell's size, mostly for the ions' polarisation beyond it. The motion and its forces are only those within the cell. By the forces that set off that motion, the phonons' mean energy is 36 meV, and so the Huang–Rhys factor is 32. That makes the band 0.48 eV wide at half its height in the cold, and 0.62 eV at 300 K. The two states' parabolas cross 0.04 eV up, which is the classical barrier to capture without light. Any error in HSE06's gap passes into these energies. This capture is at the level (+2/+1), 1.14 eV above the valence-band top and 1.57 eV below the conduction-band bottom. That isn't among the levels above, since the state at a charge of +1 misses being stable by 0.36 eV where it comes nearest. In that state, with one unpaired electron and 79% of the atoms' spin on five N and one Sb, one N atom nearby moves 2.1 Å, into the empty site, and then has 2 N at 1.26 to 1.45 Å. Stiff modes rule the phonons' mean energy, so the Huang–Rhys factor is a lower bound. By these energies so much of what the capture frees goes to phonons that it would hardly give light, so its peak and width are only for information. In our tests in GaN, this method's emission peaks were 0.15 to 0.9 eV too low.", "At a charge of 0 or above, the vacancy's holes can bond the anions around it in many ways. So further starting structures brought those anions together, or moved one towards the empty site. The most promising new structures, if any, were also relaxed in r²SCAN, and count where it finds them clearly lower. A still lower one isn't ruled out. That near the conduction-band bottom, and at so high a charge, (0/−2) may not lie in the gap at all, given the error of the correction for the cell's size.", "With the Fermi level at the valence-band top, Sb on Mg's site and a distant vacancy of Sb together cost 3.9 eV less, so there this vacancy may turn into such a pair.", "With the Fermi level at the valence-band top, the formation energy is 6.88 eV at a charge of −1. By these runs that charge is never stable.", "The size correction reaches 3.0 eV, so the energy at a charge of +4 and +3 is less sure. Only the nearest neighbours are listed, so longer bonds may be left out. HSE06 often makes so wide a gap too narrow, by a few tenths of an eV or, in the widest, by over 2 eV, so levels may lie further from one edge or both than is given, and one just inside the true gap may be missed. The edges' error also passes into the formation energies of charged states, and of those with a shallow or localised carrier.", "The remaining notes are on the crystal's structure and ground state.", "An estimate puts this formula's other structure higher. It rests on a stored DFT result in our DFT code's r²SCAN+rVV10, shifted by a fit to the scale of our DFT code's r²SCAN. Only the shift depends on a structure that a learned potential relaxed."]}, "run_times": {"this_property": ["Our DFT code, r²SCAN single point (12 atoms, 72 k-points): 8 s on 4 vCPUs (AMD EPYC).", "Our DFT code, HSE06 single point with band energies (12 atoms, 64 k-points, bands at 2 k-points): 38 s on 16 vCPUs (AMD EPYC).", "Our DFT code, r²SCAN single point with band energies (12 atoms, 150 k-points, bands at 4 k-points): 11 s on 4 vCPUs (AMD EPYC).", "Our DFT code, r²SCAN DFPT Γ-point phonons, permittivity and Born charges with their ground state (12 atoms, 96 k-points, further k-points of its own for the field's response): 3.0 min on 4 vCPUs (Intel Xeon Platinum 8488C).", "pydefect, finite-size charge corrections, 59 runs: 2 to 4 s each on 4 vCPUs, summing to 2.5 min.", "Its runs, timed or not, include those on the perfect crystal, and any on an element, but not those behind its hull of competing phases."]}}